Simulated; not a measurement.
{"formula": "KAtO3", "space_group": "R3m", "property": "refractive index and optical absorption", "method": {"name": "r²SCAN by independent particles, moved to HSE06's gap, without excitons, local fields, phonons or spin–orbit coupling", "program": "dft", "known_error": "In our test on PbTe, whose gap spin–orbit coupling nearly closes, this method falsely made it a solar cell of 28% efficiency."}, "notes": ["If p, d or f levels of At form a band edge, spin–orbit coupling mixes them, which can shrink the spread between polarisations.", "The onsets share the error of HSE06's gap. We have no test against measurement on compounds of Po or At, and in our tests on 56 of Tl, Pb or Bi, HSE06 without spin–orbit coupling missed the measured gap by 0.5 eV on average, and was usually too wide.", "Coordinates of k are in the reciprocal axes of the conventional cell.", "The remaining notes are on the crystal's structure and ground state.", "Nearly all the compounds of At from which the hull is built are copies of like elements' compounds, so a missing competing phase is likelier than usual.", "Spin–orbit coupling, left out unless a result names it, is strong in At. In our r²SCAN tests it raised four astatides' formation energies by 0.2 eV per At atom, lowered KAtF₄'s by as much, and narrowed the astatides' gaps by up to 0.9 eV.", "The gap in r²SCAN is typically 20 to 30% too narrow, by our tests.", "With spin–orbit coupling a gap in r²SCAN is usually too narrow, so it needn't be nearer the real one than the gap without."], "caution": "Some of these results are doubtful; see the notes after them.", "values": {"refractive_index_at_long_wavelengths": 2.31, "electronic_permittivity": 5.34, "refractive_index_at_589_nm": 2.66, "refractive_index_at_589_nm_by_polarisation": {"across c": 2.78, "along c": 2.4}, "birefringence_at_long_wavelengths": 0.163, "birefringence_at_589_nm": 0.389, "abbe_number": null, "onset_of_direct_absorption_at_1_per_μm_eV": 2.11, "onset_above_band_gap_eV": 0.02, "onset_of_direct_absorption_at_10_per_μm_eV": 2.87, "direct_absorption_at_589_nm_per_μm": 0.96, "efficiency_of_an_ideal_solar_cell_0.5_μm_thick_by_direct_absorption_percent": 20.0}, "structure": {"cell": {"a": 6.185, "c": 7.608}, "sites": [["K", "3a", 0, 0, 0], ["At", "3a", 0, 0, 0.4951], ["O", "9b", 0.1563, 0.8437, 0.3591]], "relaxed_in": "r²SCAN", "starting_structure": "a guess, made by putting other elements into another crystal's structure, with its cell estimated from like compounds, by learned potentials and a fit to DFT's volumes"}, "ground_state": {"method": "r²SCAN", "program": "dft", "energy_above_hull_meV_per_atom": 0, "magnetic_order": "none"}, "notes_on_the_results": {"notes": ["Spin–orbit coupling takes much of HSE06's gap, so this spectrum, which lacks it, may be far from the real one.", "Every transition is moved up by 0.42 eV, which makes the least direct gap 2.09 eV, as in HSE06. That is also its band gap.", "The transition across r²SCAN's least direct gap, at the zone-boundary point k = (0, 0, 1.5), is allowed: its Kane energy 2|p|²/m is 5.80 eV, as a mean over polarisations (8.7 across c and 0.00 along c). That is summed over the 2 transitions within about 0.03 eV of the lowest.", "Some polarisation reaches 1 per μm at 2.09 eV, and at 2.36 eV all of them do, a spread of 0.26 eV. By axis, it is first reached at 2.09 eV across c and 2.36 eV along c.", "Up to 9 eV, the mean ε₂, smoothed by 0.1 eV, has a peak of 5.5 at 4.1 eV.", "Light of 589 nm lies above the direct gap, so the index there is the real part of a complex one, which we haven't tested and which can change fast with the wavelength. The mean index rises by 0.1678 from 656 to 486 nm, for an Abbe number of 9.9, which doesn't count, since the crystal absorbs at or near those wavelengths.", "Sunlight (AM1.5G) offers 12.7 mA/cm² above the band gap of 2.09 eV, of which a film 500 nm thick on a mirror, with no reflection at its front, absorbs 12.2. With only the radiative loss of a perfect absorber with that gap, a film's efficiency would be 20.0%.", "Spin–orbit coupling, which is left out, narrows the least direct gap by 1.21 eV, and may move the onsets by as much. The absorption at 589 nm could then be much stronger. A solar cell's efficiency could be far from this one."]}, "run_times": {"this_property": ["HSE06 single point with band energies (5 atoms, 108 k-points, bands at 1 k-point): 14 s on 16 vCPUs (Intel Xeon).", "r²SCAN single point with independent-particle optics, 2 runs (5 atoms, 200 k-points): 11 s (1 k-point for the optics, 9 empty bands) and 56 s (18 empty bands, k·p interpolation between the k-points) on 4 vCPUs (Intel Xeon).", "Together these used 8.2 vCPU-minutes."]}}